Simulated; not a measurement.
{"formula": "FrIrTeO6", "space_group": "Imma", "property": "a calculation that gave no result", "of": {"calculation": "an absorption spectrum", "settings": {"gap": "HSE06", "wavelength": 589, "thickness": 500}}, "method": {"name": "an absorption spectrum, for the crystal as relaxed in r²SCAN", "program": "dft"}, "notes": ["The remaining notes are on the crystal's structure and ground state.", "Nearly all the compounds of Fr from which the hull is built are copies of like elements' compounds, so a missing competing phase is likelier than usual.", "The ground state's band edges weren't searched for again with spin–orbit coupling, so its gap with that may be too wide. The ground state's two gaps alone don't show whether spin–orbit coupling has inverted the bands.", "The magnetic orders were compared without spin–orbit coupling, which is strong on Ir, and can change which is lowest.", "r²SCAN can choose the wrong magnetic order, or give one to a crystal that really has none."], "caution": "The crystal's structure or ground state is in some doubt; see the notes after the results.", "structure": {"cell": {"a": 7.15, "b": 7.293, "c": 10.173}, "sites": [["Fr", "4e", 0, 0.25, 0.6234], ["Ir", "4c", 0.25, 0.25, 0.25], ["Te", "4a", 0, 0, 0], ["O", "4e", 0, 0.25, 0.3149], ["O", "4e", 0, 0.25, 0.9315], ["O", "16j", 0.1964, 0.0505, 0.1244]], "relaxed_in": "r²SCAN", "starting_structure": "a guess, made by putting other elements into another crystal's structure, with its cell estimated from like compounds, by learned potentials and a fit to DFT's volumes"}, "ground_state": {"method": "r²SCAN", "program": "dft", "energy_above_hull_meV_per_atom": 0, "magnetic_order": "antiferromagnetic"}, "notes_on_the_results": {"notes": ["It was stopped before it finished.", "The remaining notes are on the crystal's structure and ground state.", "Without a U, the gap in r²SCAN of a compound with moments on an open d shell can be several times too narrow.", "By the formula's charges, its Ir has four 5d electrons, and in an octahedron spin–orbit coupling usually leaves such an ion with no moment (J = 0). So the real crystal may well have no moments on Ir, and no order of them. In our tests K₂OsBr₆ and Ba₂YIrO₆ kept their moments even with the coupling, though both are really non-magnetic (Warzanowski et al., doi:10.1103/PhysRevB.108.125120, 2023; and Hammerath et al., arXiv:1707.06027, 2017)."]}, "run_times": {"this_calculation": ["r²SCAN single point with independent-particle optics, unfinished (36 atoms, 96 k-points, 132 empty bands, spin-polarised): 5.0 h on 16 vCPUs (Intel Xeon)."]}}